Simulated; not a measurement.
{"material": "amorphous Hf₆₂Ta₂₀La₁₈ oxide", "family": "optical oxide films and glasses", "design": {"base": "Hf", "second": "La", "second_percent": 18, "third": "Ta", "third_percent": 20, "fourth": null, "fourth_percent": 0}, "nominal_atomic_percent": {"Hf": 20.6, "La": 5.98, "O": 66.78, "Ta": 6.64}, "method": "One cell of this glass, which learned potentials quenched from the melt and DFT then relaxed. One cell's values scatter about the glass's. Springs kept the hot anions from pairing. So fast a quench leaves more disorder than a real glass has, and the composition may really crystallise or unmix. VASP then calculated the cells in r²SCAN+rVV10 at one k-point, without spin. A cell counts as relaxed if no force is over 0.15 eV/Å. A learned potential proposes how the ions follow a strain or a field, and directions in which it slides are pinned. That can leave one cell's modulus a fifth too high. The moduli are Voigt's averages, an upper bound. Neighbours are counted within 1.32 times the cation's usual distance to its three nearest anions, and their means are over the cations. The mean bond length averages each kind of bond's median. The formation energy is from the elements' crystals and molecules, whose runs had their own cutoff and k-meshes, with no correction. The electrons' responses are plain r²SCAN's. The spectrum is of independent electrons on a finer mesh, with the empty bands raised by HSE06's shift. Tauc's line is fitted where α is 30,000 to 200,000 per cm, and no gap is given where it ends well below the cells' lowest transitions. The index is at 633 nm, from ε∞ in a finite field, with that spectrum's dispersion.", "check_against_measurements": {"summary": "Against measurements on dense films and bulk glasses of oxides and oxynitrides, this method's mean error, and its root-mean-square error in a change, were: density 1% low and 5% (45 cases); Young's modulus 18% low and 21% (29 cases); index 1% high and 3% (34 cases); dielectric constant κ 3% low and 37% (76 cases); Tauc gap 13% low and 23% (31 cases, and 1 with no value). Over amorphous materials of all sorts, they were 1% high and 2% for 50 bond lengths, and 1% high and 13% for 53 coordination numbers. No formation energy or thermal conductivity was compared.", "properties": {"density": {"bar": "met", "least_change_taken_as_resolved": "12%"}, "Young's modulus": {"bar": "missed, with an error in a change of 21% (23% among films), against a bar of 11% and 64% for predicting no change", "least_change_taken_as_resolved": "26%"}, "refractive index": {"bar": "missed, with an error in a change of 4.1% among films, against a bar of 3.5% and 19% for predicting no change", "least_change_taken_as_resolved": "7%"}, "dielectric constant κ": {"bar": "missed, with an error in a change of 37% (45% among films), against a bar of 15% and 90% for predicting no change", "least_change_taken_as_resolved": "57%"}, "Tauc gap": {"bar": "missed, with an error in a change of 23%, against a bar of 9% and 39% for predicting no change", "least_change_taken_as_resolved": "26%"}, "mean bond length": {"bar": "missed, with an error in a change of 2.7% among films, against a bar of 2% and 22% for predicting no change", "least_change_taken_as_resolved": "4%"}, "mean coordination number": {"bar": "missed, with an error in a change of 13% (15% among films), against a bar of 10% and 69% for predicting no change", "least_change_taken_as_resolved": "17%"}}}, "atoms_in_the_cell": {"Hf": 20, "La": 7, "O": 68, "Ta": 7}, "density_g_per_cm3": 7.947, "youngs_modulus_gpa": 93.169, "mean_coordination": 6.118, "mean_bond_length_angstrom": 2.162, "formation_energy_ev_per_atom": -3.564, "static_dielectric_constant": 16.933, "refractive_index": 2.019, "tauc_gap_ev": 5.396, "bulk_modulus_gpa": 88.644, "shear_modulus_gpa": 35.163, "electronic_dielectric_constant": 3.954, "hse06_gap_between_levels_at_gamma_ev": 5.138, "failures": [], "structure_from_the_learned_potential": {"cubic_cell_side_angstrom": 11.351, "positions_angstrom": {"Hf": [[5.894, 10.104, 1.62], [0.439, 5.288, 9.943], [8.677, 6.295, 8.613], [10.412, 9.212, 3.492], [6.338, 11.265, 7.529], [4.161, 2.213, 6.065], [1.32, 3.975, 6.392], [11.124, 7.175, 6.533], [2.766, 11.182, 1.257], [3.029, 8.122, 11.08], [3.858, 10.479, 4.243], [5.511, 1.804, 11.081], [8.344, 1.077, 9.648], [1.454, 9.874, 6.295], [2.883, 3.422, 9.318], [4.959, 4.926, 0.704], [0.089, 1.789, 9.402], [3.328, 11.22, 9.149], [4.021, 3.285, 3.108], [6.93, 9.592, 4.721]], "La": [[4.494, 8.09, 7.365], [9.858, 4.332, 3.747], [3.626, 7.15, 3.17], [0.983, 1.218, 4.013], [11.125, 9.1, 9.852], [7.259, 1.753, 2.768], [9.623, 0.891, 6.069]], "O": [[10.667, 10.06, 1.562], [6.684, 9.064, 0.03], [7.734, 5.503, 6.744], [10.84, 6.326, 8.454], [2.078, 1.348, 8.913], [7.492, 1.685, 7.642], [0.231, 8.628, 5.047], [9.9, 1.34, 8.287], [1.224, 3.154, 10.603], [9.911, 2.305, 10.745], [4.534, 0.948, 7.654], [9.134, 7.546, 7.017], [2.233, 10.041, 10.558], [6.216, 0.661, 9.599], [3.064, 3.393, 7.338], [9.53, 1.345, 2.198], [8.396, 3.021, 5.433], [11.203, 11.342, 10.257], [9.646, 5.373, 10.458], [0.429, 4.947, 0.725], [0.371, 3.231, 2.724], [0.538, 3.653, 8.29], [2.71, 1.907, 2.284], [10.55, 7.368, 2.342], [4.774, 5.144, 2.819], [5.479, 2.98, 1.541], [8.052, 10.479, 8.698], [1.314, 5.899, 6.28], [2.804, 3.336, 4.821], [5.602, 9.675, 8.586], [10.389, 11.033, 4.166], [3.002, 8.884, 5.171], [8.672, 8.502, 4.277], [4.068, 9.564, 0.808], [8.173, 4.209, 8.745], [0.561, 0.231, 6.282], [4.586, 3.593, 10.374], [2.067, 10.588, 3.083], [2.887, 9.945, 7.713], [6.823, 7.302, 8.786], [8.767, 11.188, 11.167], [6.494, 7.765, 5.603], [7.802, 5.575, 3.969], [3.007, 4.117, 1.25], [5.322, 10.408, 5.786], [7.764, 10.841, 6.041], [4.173, 6.741, 0.74], [10.079, 6.161, 5.109], [11.261, 3.007, 5.395], [5.263, 2.258, 4.304], [4.439, 0.022, 2.476], [8.691, 3.857, 1.659], [3.059, 0.623, 5.275], [3.719, 7.743, 9.336], [6.865, 5.174, 0.047], [0.423, 8.823, 7.64], [2.375, 5.269, 9.498], [2.005, 8.087, 1.674], [7.254, 10.719, 3.096], [0.866, 1.105, 1.014], [5.673, 3.513, 6.715], [3.711, 0.883, 11.017], [7.392, 2.579, 10.715], [6.435, 0.566, 0.983], [1.602, 5.935, 3.075], [0.972, 7.194, 10.869], [5.29, 9.034, 3.372], [8.98, 8.085, 9.839]], "Ta": [[8.418, 4.124, 11.227], [10.284, 0.385, 0.811], [1.41, 3.085, 1.224], [7.466, 3.55, 7.015], [0.735, 6.67, 1.637], [7.271, 8.947, 9.635], [8.141, 6.761, 5.292]]}}, "structure_relaxed_by_dft": {"cubic_cell_side_angstrom": 11.295, "positions_angstrom": {"Hf": [[5.889, 10.053, 1.62], [0.436, 5.214, 9.848], [8.628, 6.283, 8.557], [10.379, 9.155, 3.453], [6.316, 11.217, 7.49], [4.105, 2.193, 6.049], [1.294, 3.947, 6.358], [11.082, 7.158, 6.488], [2.756, 11.127, 1.243], [3.018, 8.077, 11.013], [3.855, 10.441, 4.22], [5.49, 1.812, 11.065], [8.299, 1.08, 9.601], [1.466, 9.858, 6.245], [2.921, 3.346, 9.302], [4.939, 4.933, 0.724], [0.134, 1.733, 9.322], [3.411, 11.124, 9.118], [3.994, 3.275, 3.103], [6.907, 9.554, 4.7]], "La": [[4.488, 8.051, 7.282], [9.808, 4.311, 3.711], [3.57, 7.152, 3.188], [0.97, 1.218, 3.975], [11.076, 9.032, 9.8], [7.223, 1.769, 2.801], [9.565, 0.916, 6.033]], "O": [[10.625, 9.999, 1.543], [6.653, 8.979, 0.065], [7.745, 5.472, 6.709], [10.772, 6.285, 8.38], [2.113, 1.306, 8.851], [7.457, 1.688, 7.607], [0.265, 8.589, 4.999], [9.849, 1.285, 8.255], [1.237, 3.088, 10.533], [9.904, 2.231, 10.703], [4.523, 0.966, 7.62], [9.093, 7.546, 6.961], [2.249, 9.985, 10.506], [6.156, 0.693, 9.556], [3.024, 3.376, 7.312], [9.484, 1.342, 2.199], [8.287, 2.986, 5.351], [11.188, 11.248, 10.22], [9.614, 5.365, 10.391], [0.438, 4.889, 0.689], [0.366, 3.218, 2.714], [0.481, 3.625, 8.245], [2.706, 1.892, 2.271], [10.467, 7.302, 2.325], [4.71, 5.144, 2.841], [5.467, 2.988, 1.573], [7.98, 10.433, 8.652], [1.32, 5.868, 6.255], [2.746, 3.298, 4.797], [5.499, 9.698, 8.612], [10.358, 10.97, 4.148], [3.036, 8.808, 5.15], [8.626, 8.46, 4.227], [4.07, 9.527, 0.803], [8.107, 4.189, 8.725], [0.53, 0.255, 6.303], [4.621, 3.61, 10.34], [2.066, 10.516, 3.079], [2.876, 9.92, 7.667], [6.764, 7.304, 8.687], [8.718, 11.095, 11.089], [6.448, 7.732, 5.59], [7.731, 5.542, 3.936], [3.007, 4.093, 1.227], [5.297, 10.384, 5.771], [7.744, 10.776, 6.025], [4.157, 6.736, 0.757], [10.035, 6.145, 5.054], [11.161, 2.985, 5.367], [5.212, 2.221, 4.307], [4.43, 0.038, 2.469], [8.647, 3.853, 1.645], [2.989, 0.584, 5.293], [3.686, 7.674, 9.265], [6.832, 5.216, 0.045], [0.451, 8.786, 7.593], [2.378, 5.185, 9.45], [1.969, 8.065, 1.659], [7.238, 10.694, 3.099], [0.858, 1.088, 1.04], [5.605, 3.526, 6.689], [3.669, 0.937, 10.975], [7.375, 2.564, 10.703], [6.426, 0.563, 0.985], [1.577, 5.88, 3.044], [0.982, 7.134, 10.799], [5.272, 9.0, 3.366], [8.919, 8.041, 9.787]], "Ta": [[8.358, 4.143, 11.156], [10.226, 0.39, 0.792], [1.403, 3.065, 1.207], [7.402, 3.542, 6.971], [0.714, 6.627, 1.6], [7.211, 8.913, 9.599], [8.107, 6.739, 5.246]]}}, "run_times": ["melt and quench on the learned potential PET-MAD-S 1.6 (with VASP's single points, to correct its pressure), 6 runs (96 to 102 atoms): 4,973 to 8,378 s each on 4 vCPUs (AMD EPYC).", "r²SCAN+rVV10 relaxation in VASP, 6 runs (96 to 102 atoms): 533 to 1,515 s each on 16 vCPUs (AMD EPYC).", "r²SCAN response to a field in VASP, 4 runs (97 to 102 atoms): 2,616 to 4,198 s each on 16 vCPUs (AMD EPYC).", "r²SCAN+rVV10 force constants in VASP, 4 runs (97 to 102 atoms): 882 to 1,344 s each on 16 vCPUs (AMD EPYC).", "r²SCAN+rVV10 elastic constants in VASP, 6 runs (96 to 102 atoms): 1,340 to 4,345 s each on 16 vCPUs (AMD EPYC, Intel Xeon).", "HSE06 levels in VASP, 4 runs (97 to 102 atoms): 430 to 584 s each on 16 vCPUs (AMD EPYC).", "r²SCAN optical spectrum in VASP, 4 runs (97 to 102 atoms): 733 to 1,508 s each on 16 vCPUs (AMD EPYC, Intel Xeon)."]}